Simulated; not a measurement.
{"formula": "C30H30O6S2", "space_group": "C2", "property": "spin–orbit splittings at the band edges", "method": {"name": "r²SCAN with spin–orbit coupling", "program": "dft", "known_error": "In our tests on 11 semiconductors with no atom heavier than tellurium, r²SCAN's split-off energies were typically 5% under the measured ones (in Carrier and Wei, arXiv:cond-mat/0403409), while its gaps are usually too narrow, and its spin splittings have had only one test against measurement (Sakano et al., arXiv:1205.3005)."}, "notes": ["The bands, and so the gap, were made self-consistent with spin–orbit coupling, with no atom moved.", "Coordinates of k are in the reciprocal axes of the conventional cell.", "The remaining notes are on the crystal's structure and ground state.", "In a crystal of molecules, the gap in r²SCAN+rVV10 was typically 35 to 45% narrower than by G₀W₀ in our tests."], "values": {"r²SCAN_gap_without_the_coupling_eV": 3.57, "r²SCAN_gap_with_the_coupling_eV": 3.57, "valence_top_at": "near k = (0.08, 0, −0.33)", "conduction_bottom_at": "zone-boundary point k = (1, 0, 0)", "valence_spin_splitting_meV": 0, "valence_spin_splitting_coefficient_α_eV_Å": "under 0.05", "conduction_spin_splitting_meV": 0, "conduction_spin_splitting_coefficient_α_eV_Å": "under 0.05"}, "structure": {"cell": {"a": 13.338, "b": 10.457, "c": 9.907, "beta": 113.39}, "sites": [["C", "4c", 0.0594, 0.0107, 0.0447], ["C", "4c", 0.0704, 0.742, 0.3758], ["C", "4c", 0.0828, 0.8524, 0.7838], ["C", "4c", 0.111, 0.1061, 0.1478], ["C", "4c", 0.1227, 0.9104, 0.0276], ["C", "4c", 0.1432, 0.4898, 0.1896], ["C", "4c", 0.1623, 0.3836, 0.4266], ["C", "4c", 0.1754, 0.5791, 0.1109], ["C", "4c", 0.171, 0.1374, 0.6659], ["C", "4c", 0.2018, 0.4741, 0.3412], ["C", "4c", 0.223, 0.1016, 0.2312], ["C", "4c", 0.2044, 0.0479, 0.5886], ["C", "4c", 0.2149, 0.5, 0.7833], ["C", "4c", 0.2336, 0.9043, 0.1162], ["C", "4c", 0.2324, 0.1539, 0.8151], ["H", "4c", 0.0332, 0.9391, 0.7429], ["H", "4c", 0.0615, 0.1839, 0.1603], ["H", "4c", 0.1048, 0.823, 0.4496], ["H", "4c", 0.0837, 0.4156, 0.4253], ["H", "4c", 0.0901, 0.6542, 0.4399], ["H", "4c", 0.0705, 0.4324, 0.1342], ["H", "4c", 0.1038, 0.738, 0.2914], ["H", "4c", 0.0983, 0.1951, 0.612], ["H", "4c", 0.1285, 0.5922, -0.0058], ["H", "4c", 0.1274, 0.4951, 0.7204], ["H", "4c", 0.1471, 0.2883, 0.378], ["H", "4c", 0.1681, 0.8702, 0.8024], ["H", "4c", 0.1582, 0.0371, 0.471], ["H", "4c", 0.22, 0.3762, 0.5407], ["H", "4c", 0.2631, 0.1781, 0.3073], ["O", "4c", 0.0459, 0.7514, 0.689], ["O", "4c", 0.072, 0.3035, 0.8163], ["O", "4c", 0.0775, 0.8176, 0.923], ["S", "4c", 0.1886, 0.2737, 0.9115]], "relaxed_in": "r²SCAN+rVV10", "starting_structure": "a measured one from the Crystallography Open Database"}, "ground_state": {"method": "r²SCAN+rVV10", "program": "dft", "energy_above_hull_meV_per_atom": 228, "magnetic_order": "none"}, "notes_on_the_results": {"notes": ["Without the coupling, neither edge is a threefold level that lies clear of the other bands, so no split-off energy is given.", "Spins at the valence edge: the band's two branches lie within 1 meV of each other. Near the zone-boundary point k = (0, 0, 0.5) they have no splitting that is linear in k, or one with a coefficient under 0.05 eV Å.", "Spins at the conduction edge: the band's two branches lie within 1 meV of each other. Near the zone-boundary point k = (1, 0, 0) they have no splitting that is linear in k, or one with a coefficient under 0.05 eV Å.", "The remaining notes are on the crystal's structure and ground state.", "Its volume ends 9% smaller than in the measured structure from which it began. The calculation leaves out thermal and zero-point expansion."]}, "run_times": {"this_property": ["r²SCAN single point, 2 runs (68 atoms): 16 s (18 k-points) and 35 s (60 k-points) on 16 vCPUs (Intel Xeon).", "r²SCAN single point with band energies, 2 runs (68 atoms, 18 k-points): 47 s (bands at 58 k-points) and 60 s (bands at 68 k-points) on 16 vCPUs.", "r²SCAN+SOC single point with band energies (68 atoms, 18 k-points, with a search for the band edges over many further k-points): 3.9 min on 16 vCPUs (Intel Xeon).", "Together these used 1.8 vCPU-hours."]}}